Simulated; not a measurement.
{"formula": "Sc4PtAg2In", "space_group": "R-3m", "property": "Bader charges", "method": {"name": "r²SCAN, with Bader's analysis of the density", "program": "our DFT code", "known_error": "In our tests on over 100 crystals, our DFT code's and VASP's mean charges of an element differed by 0.01 e in the median, and by about 0.3 e at most, in perchlorates, where our DFT code's match a calculation with all the electrons."}, "notes": ["A Bader charge is not an oxidation state: in a salt it's usually smaller, and in an alloy it also counts how the atoms share the space.", "Our own script averages the atoms' charges, and gives any maximum of the density on a bond between two like atoms of a non-metal or metalloid to those atoms.", "Electrons between the atoms, as in an electride, count as an atom's unless the density has a maximum there.", "The values leave out spin–orbit coupling."], "structure": {"cell": {"a": 4.838, "c": 23.56}, "sites": [["Sc", "6c", 0, 0, 0.1155], ["Sc", "6c", 0, 0, 0.3681], ["Pt", "3a", 0, 0, 0], ["Ag", "6c", 0, 0, 0.2416], ["In", "3b", 0, 0, 0.5]], "relaxed_in": "r²SCAN", "starting_structure": "a calculated one from the Alexandria database"}, "values": {"mean_charges_e": {"Sc": 1.55, "Pt": -2.47, "Ag": -1.28, "In": -1.17}, "mean_basin_volumes_Å3": {"Sc": 11.8, "Pt": 31.9, "Ag": 25.8, "In": 28.8}}, "ground_state": {"method": "r²SCAN", "program": "our DFT code", "energy_above_hull_meV_per_atom": 8, "magnetic_order": "none"}, "run_times": {"this_property": ["Our DFT code, r²SCAN single point with Bader charges (8 atoms, 500 k-points): 16 s on 4 vCPUs (AMD EPYC)."]}}